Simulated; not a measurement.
{"formula": "TiIrZn2", "space_group": "P2_1/m", "property": "Bader charges", "method": {"name": "r²SCAN, with Bader's analysis of the density", "program": "our DFT code", "known_error": "In our tests on over 100 crystals, our DFT code's and VASP's mean charges of an element differed by 0.01 e in the median, and by about 0.3 e at most, in perchlorates, where our DFT code's match a calculation with all the electrons."}, "notes": ["Sites are numbered by element in the order of the structure's list, and are given only where an element's atoms differ by 0.05 e or more.", "A Bader charge is not an oxidation state: in a salt it's usually smaller, and in an alloy it also counts how the atoms share the space.", "Our own script averages the atoms' charges, and gives any maximum of the density on a bond between two like atoms of a non-metal or metalloid to those atoms.", "Electrons between the atoms, as in an electride, count as an atom's unless the density has a maximum there.", "The values leave out spin–orbit coupling."], "structure": {"cell": {"a": 5.335, "b": 4.253, "c": 5.425, "beta": 111.27}, "sites": [["Ti", "2e", 0.1296, 0.25, 0.3646], ["Ir", "2e", 0.6479, 0.25, 0.3754], ["Zn", "2e", 0.1984, 0.25, 0.8806], ["Zn", "2e", 0.6788, 0.25, 0.8644]], "relaxed_in": "r²SCAN", "starting_structure": "a calculated one from the Alexandria database"}, "values": {"mean_charges_e": {"Ti": 1.48, "Ir": -1.52, "Zn": 0.02}, "charges_of_unlike_sites_e": {"Zn1": -0.09, "Zn2": 0.13}, "mean_basin_volumes_Å3": {"Ti": 9.5, "Ir": 21.7, "Zn": 13.1}}, "ground_state": {"method": "r²SCAN", "program": "our DFT code", "energy_above_hull_meV_per_atom": 40, "magnetic_order": "none"}, "notes_on_the_results": {"notes": ["The remaining notes are on the crystal's structure and ground state.", "Another structure of this formula, one from Alexandria in space group Pmmn, lies 35 meV per atom below the crystal."]}, "run_times": {"this_property": ["Our DFT code, r²SCAN single point with Bader charges (8 atoms, 756 k-points): 9 s on 16 vCPUs (AMD EPYC)."]}}